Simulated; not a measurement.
{"material": "amorphous Si₄O₅N₂", "defect": "electrons trapped by the film itself, singly and as a closed-shell pair", "method": "These results are calculated by density functional theory, in the hybrid HSE06 unless a key names another functional. The film is modelled by 6 periodic cells, with no surface, which were chosen from 32 for a low energy, a wide gap and few dangling bonds. First learned NEP potentials quenched them from the melt at about 4 K/ps and a chosen density, with springs against gas molecules, and the learned PET-MAD-S 1.6 annealed those. r²SCAN then aged each by keeping whichever of over 100 local disturbances lowered it, and r²SCAN+rVV10 relaxed it to zero stress. Plain r²SCAN then relaxed its atoms once more. Each site is one cell, with the deepest trap that was found in it at each charge. A pair can lie elsewhere than a single carrier, or switch several bonds, so U needn't be one trap's. Our plane-wave PAW DFT code relaxed each charge at fixed volume and spin, first in r²SCAN (500 eV) from distorted starts and from the neighbouring charges' structures, and then in HSE06 (450 eV) from the best of those, at the k-point (¼, ¼, ¼), with Γ too for the band edges. Spin–orbit coupling and zero-point motion are left out. Charged cells have Kumagai and Oba's correction, and vertical levels that of Gake et al., both in our own code, with the film's dielectric constants from perturbation theory in r²SCAN, at Γ in one to three of its cells.", "known_error": "In our tests, mostly on vacancies, H and main-group guests in oxides and nitrides, a site's thermodynamic level in HSE06 moved by 0.05 eV in VASP at the same structures (root mean square), by 0.2 in a cell four times as large, and by 0.2 with 60% more starts, which moved a mean of six sites by 0.1. Most hardly moved, and a few by 1 eV or more. Those starts moved HSE06's vertical levels by 0.4 eV, and formation energies in both HSE06 and r²SCAN by 0.2, apart from two sites in Si₃N₄. Where we compared them, HSE06's gaps of such cells lay from about 1.5 eV under measured ones (SiO₂ and AlN) to about 1 over (Nb₂O₅), so whether a level near an edge is in a real film's gap isn't settled.", "check_against_measurements": "We found no measured level of an identified defect in an amorphous nitride. In HSE06, eleven vertical levels in amorphous oxides were 0.9 eV from measured absorption, photoemission and detrapping energies (root mean square), which misses our bar of 0.6, though an absorption also has the attraction that these leave out. The error in a change was 1.2 eV, against 2.1 for predicting none. HSE06's thermodynamic levels in two silicate glasses failed against redox potentials in melts: under 80% of pairs were in order, and changes were worse than predicting none. A melt compensates each charge and these cells don't, and the errors follow the defect's charge, by about 1 eV for each unit.", "warnings": ["Some of these results are doubtful; see the notes after them."], "definitions": "A level is the Fermi level at which two relaxed charges are equal in energy, whatever barrier lies between them. A vertical level keeps the atoms of its first charge, and has no attraction between electron and hole. Each method's edges are its own highest filled and lowest empty levels of the same cell with nothing added. They can be tail states, and they and the film's own traps can lie on the miscoordinated atoms that a fast quench leaves. U is the level at which a charge gains an electron less that at which it loses one. A carrier counts as spread if under about half of it lies in a sphere of 15 atoms' volume. So small a cell can't hold a shallow, hydrogen-like state. A state with no unpaired electron is spin-restricted. Each method has its own state of each charge, which is the lowest that it found, except that one with a spread carrier has to be 0.7 eV lower to count. Charges that weren't tried can be lower, as the film itself can trap further carriers. A bond is any contact within 0.45 Å of the covalent radii's sum that no third atom bridges at over 80°. An atom's spin or share is that in its Voronoi cell.", "charges_tried": ["0", "−1", "−2"], "site": "6 of 6", "the_host_cells_atoms_by_number_of_bonds_in_r2scan": {"N": {"2": 1, "3": 19}, "O": {"2": 50}, "Si": {"3": 1, "4": 39}}, "structure_before_relaxing_made_from_the_r2scan_host": {"lattice_angstrom": [[11.639, 0.125, -0.219], [0.125, 11.409, -0.137], [-0.219, -0.137, 11.221]], "positions_angstrom": {"N1": [8.12, 10.41, 4.03], "N2": [9.36, 0.56, 6.52], "N3": [5.11, 6.68, 9.82], "N4": [4.92, 9.62, 1.82], "N5": [10.39, 4.58, 4.05], "N6": [7.69, 3.04, 0.42], "N7": [8.94, 5.2, 1.93], "N8": [-0.1, 7.8, 9.24], "N9": [3.77, 2.01, 8.81], "N10": [6.03, 2.82, 7.15], "N11": [2.62, 10.43, 1.35], "N12": [6.72, 1.04, 2.52], "N13": [0.15, 7.5, 0.45], "N14": [10.82, 1.34, 8.37], "N15": [5.14, 2.8, 1.83], "N16": [5.77, 8.65, 4.25], "N17": [9.09, 8.79, 10.3], "N18": [6.52, 9.17, 8.76], "N19": [7.24, 10.09, 6.27], "N20": [10.32, 3.21, 6.05], "O21": [1.63, 0.79, 9.92], "O22": [9.0, 10.52, 8.47], "O23": [10.14, 2.74, 1.54], "O24": [1.78, 6.83, 2.58], "O25": [3.99, 0.15, 11.02], "O26": [11.39, 1.98, 3.76], "O27": [6.8, 8.66, 0.02], "O28": [10.94, 6.97, 2.81], "O29": [6.47, 1.94, 9.36], "O30": [1.51, 8.33, 7.02], "O31": [6.81, 4.61, 9.1], "O32": [7.72, 3.83, 5.15], "O33": [6.71, 7.11, 2.31], "O34": [9.65, 4.24, 10.77], "O35": [1.25, 3.5, 5.06], "O36": [3.26, 4.7, 9.05], "O37": [4.26, 7.05, 2.67], "O38": [3.21, 3.71, 6.64], "O39": [8.88, 7.87, 1.41], "O40": [0.13, 2.66, 10.81], "O41": [3.54, 6.96, 7.78], "O42": [3.2, 2.75, 0.05], "O43": [8.24, 10.43, 1.23], "O44": [1.72, 5.82, 6.23], "O45": [9.09, 5.71, 6.29], "O46": [4.17, 9.08, 10.32], "O47": [1.31, 2.94, 8.44], "O48": [11.62, 4.85, 1.42], "O49": [5.34, 0.11, 7.84], "O50": [7.44, 6.06, 0.03], "O51": [4.67, 9.39, 6.62], "O52": [8.29, 7.85, 5.11], "O53": [3.16, 5.06, 4.18], "O54": [0.12, 10.09, -0.1], "O55": [5.31, 2.63, 4.48], "O56": [4.01, 0.62, 3.23], "O57": [0.45, 9.22, 2.4], "O58": [0.14, 0.42, 1.9], "O59": [3.25, 4.86, 1.61], "O60": [8.62, 7.87, 7.78], "O61": [3.39, 7.6, 5.29], "O62": [9.38, 0.69, 2.84], "O63": [10.71, 7.83, 6.32], "O64": [7.2, 1.27, 5.3], "O65": [5.22, 4.52, -0.13], "O66": [11.38, 10.12, 7.49], "O67": [0.38, 5.12, 10.25], "O68": [3.37, 9.87, 4.19], "O69": [2.34, 6.84, 10.17], "O70": [8.63, 2.96, 8.0], "Si71": [11.46, 4.39, -0.17], "Si72": [0.51, 1.89, 9.44], "Si73": [4.17, 3.78, 0.84], "Si74": [3.1, 5.95, 2.8], "Si75": [10.68, 1.49, 2.4], "Si76": [2.38, 4.53, 5.5], "Si77": [6.56, 2.73, 5.54], "Si78": [10.83, 8.68, 10.42], "Si79": [4.06, 10.2, 0.36], "Si80": [3.13, 1.33, 10.28], "Si81": [7.97, 6.51, 1.48], "Si82": [9.78, 2.12, 7.2], "Si83": [5.96, 10.03, 7.37], "Si84": [7.32, 9.12, 4.83], "Si85": [7.12, 3.17, 8.47], "Si86": [9.25, 4.4, 5.37], "Si87": [10.52, 5.41, 2.57], "Si88": [3.54, 6.28, 9.24], "Si89": [11.34, 3.29, 4.67], "Si90": [5.46, 8.11, 2.62], "Si91": [0.43, 7.6, 2.13], "Si92": [8.14, 11.36, 5.52], "Si93": [6.05, 5.34, 10.33], "Si94": [9.06, 3.79, 0.85], "Si95": [4.32, 8.9, 5.12], "Si96": [8.29, 9.09, 8.79], "Si97": [2.52, 7.18, 6.57], "Si98": [2.87, 3.36, 8.21], "Si99": [8.32, 9.03, 0.45], "Si100": [0.73, 6.69, 10.3], "Si101": [0.03, 8.41, 7.64], "Si102": [8.13, 11.3, 2.59], "Si103": [9.18, 7.32, 6.36], "Si104": [0.88, 10.41, 1.33], "Si105": [5.59, 8.34, 9.97], "Si106": [10.26, 11.23, 7.73], "Si107": [6.69, 2.3, 1.39], "Si108": [5.2, 1.7, 3.16], "Si109": [5.31, 1.65, 8.22], "Si110": [3.7, 10.49, 2.74]}}, "gap_in_hse06_ev": 5.7, "gap_in_r2scan_ev": 4.69, "levels": [{"charges": "0/−1", "above_valence_edge_in_hse06_ev": 4.56, "below_conduction_edge_in_hse06_ev": 1.14, "above_valence_edge_in_r2scan_ev": 3.78}, {"charges": "−1/−2", "above_valence_edge_in_hse06_ev": 5.31, "below_conduction_edge_in_hse06_ev": 0.39, "above_valence_edge_in_r2scan_ev": 4.58}, {"charges": "0/−2", "above_valence_edge_in_hse06_ev": 4.94, "below_conduction_edge_in_hse06_ev": 0.76, "above_valence_edge_in_r2scan_ev": 4.18}], "vertical_levels": [{"from_charge": "−1", "to_charge": "0", "above_valence_edge_in_hse06_ev": 2.83, "below_conduction_edge_in_hse06_ev": 2.87}, {"from_charge": "−1", "to_charge": "−2", "above_valence_edge_in_hse06_ev": 7.03, "below_conduction_edge_in_hse06_ev": -1.33, "notes_on_hse06": ["Here it lies within the conduction band."]}, {"from_charge": "−2", "to_charge": "−1", "above_valence_edge_in_hse06_ev": 3.14, "below_conduction_edge_in_hse06_ev": 2.56}], "u_by_charge_in_hse06_ev": {"−1": 0.75}, "states_in_hse06": [{"charge": "0", "unpaired_electrons": 0, "lowest_of_the_charges_tried_at_fermi_levels": "below 4.56 eV", "unpaired_electrons_tried_in_either_method": [0], "starts": {"HSE06": 1, "r²SCAN": 2}, "largest_force_ev_per_angstrom": 0.028}, {"charge": "−1", "unpaired_electrons": 1, "carriers": "bound", "lowest_of_the_charges_tried_at_fermi_levels": "above 4.56 eV and below 5.31 eV", "correction_included_in_hse06_ev": 0.35, "atoms_with_most_spin": [{"atom": "Si107", "spin": 0.61, "bonds": "N at 1.62, N at 1.79, N at 1.80 Å"}], "other_minima": [{"uncorrected_energy_over_this_in_hse06_ev": 0.52, "unpaired_electrons": 1}, {"uncorrected_energy_over_this_in_hse06_ev": 0.91, "unpaired_electrons": 1}, {"uncorrected_energy_over_this_in_hse06_ev": 1.0, "unpaired_electrons": 1}, {"uncorrected_energy_over_this_in_hse06_ev": 1.28, "unpaired_electrons": 1}], "unpaired_electrons_tried_in_either_method": [1], "starts": {"HSE06": 6, "r²SCAN": 11}, "largest_force_ev_per_angstrom": 0.022, "relaxed_positions_of_atoms_that_moved_over_0.15_angstrom": {"N15": [5.11, 2.67, 1.73], "Si107": [6.55, 1.93, 0.98]}}, {"charge": "−2", "unpaired_electrons": 0, "carriers": "bound", "lowest_of_the_charges_tried_at_fermi_levels": "above 5.31 eV", "correction_included_in_hse06_ev": 1.29, "trapped_pairs": [{"what": "a pair of electrons", "mainly_on": [{"atom": "Si90", "share": 0.61, "bonds": "O at 1.69, O at 1.73, N at 1.91 Å"}]}], "unpaired_electrons_tried_in_either_method": [0], "starts": {"HSE06": 1, "r²SCAN": 17}, "largest_force_ev_per_angstrom": 0.028, "relaxed_positions_of_atoms_that_moved_over_0.15_angstrom": {"N4": [5.17, 10.37, 1.6], "N7": [9.17, 5.12, 1.77], "N9": [3.74, 2.06, 8.65], "N16": [5.91, 8.29, 4.47], "N17": [9.04, 8.7, 10.44], "O21": [1.61, 0.78, 9.7], "O22": [9.09, 10.43, 8.57], "O23": [10.25, 2.63, 1.49], "O24": [2.07, 6.92, 2.4], "O25": [3.99, 0.17, 10.65], "O28": [11.19, 6.85, 2.79], "O31": [6.92, 4.71, 9.23], "O33": [7.13, 6.21, 3.14], "O34": [9.75, 4.11, 10.69], "O35": [1.18, 3.42, 5.22], "O37": [4.63, 6.53, 2.89], "O39": [8.6, 7.76, 1.65], "O40": [0.24, 2.67, 10.7], "O48": [11.76, 4.76, 1.35], "O50": [7.1, 5.95, 0.44], "O52": [8.52, 7.97, 5.14], "O53": [2.9, 4.89, 4.02], "O55": [5.34, 2.79, 4.44], "O56": [3.9, 0.86, 3.35], "O59": [3.22, 4.79, 1.46], "O61": [3.32, 7.74, 5.22], "O63": [10.79, 7.74, 6.41], "O64": [7.05, 1.29, 5.41], "O65": [5.14, 4.38, -0.32], "O68": [3.69, 9.93, 4.02], "Si74": [3.22, 5.82, 2.72], "Si79": [4.17, 10.4, 0.29], "Si80": [3.09, 1.34, 10.08], "Si81": [7.94, 6.27, 1.78], "Si87": [10.68, 5.33, 2.5], "Si90": [5.8, 6.41, 4.16], "Si91": [0.62, 7.56, 2.1], "Si94": [9.19, 3.69, 0.8], "Si95": [4.44, 8.91, 5.03], "Si99": [8.21, 8.9, 0.59], "Si110": [3.9, 10.71, 2.61]}}], "notes_on_the_results": {"warnings": ["HSE06 often shares a hole between two O in silica, as at five of our six sites of Al there, where spin resonance finds it on one."]}}